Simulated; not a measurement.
{"formula": "TlCoCrF6", "space_group": "Cm", "property": "magnetic ordering temperature, exchange couplings and magnons", "method": {"name": "r²SCAN+U (U = 2.3 eV on Co and 1 eV on Cr) fit to collinear orders' energies, with a classical Monte Carlo", "program": "The DFT code and UppASD 6.0.2", "known_error": "On oxides and fluorides with a U it was mostly too low, and came within a quarter of the measured ordering temperature for 7 of 9 in our first test but only 1 of 11 in a second, where it gave 0.1 to 2 times the measured one, and it was far too high for a ferromagnetic iodide."}, "notes": ["These values belong to the calculated collinear order, which may well not be the real one, and another order would have others.", "The couplings are from the energies of collinear orders, with the relaxed crystal held. 22 runs were made, in cells of up to 72 atoms. The k-meshes have 12 to 24 points.", "The Curie–Weiss temperature is much rougher than an ordering temperature, and can have the wrong sign where couplings compete.", "A coupling's neighbours are the number of such pairs that an atom of its first site has, on average.", "With the same couplings, quantum spins S would have mean-field and Curie–Weiss temperatures (S + 1)/S times as large as these classical ones.", "With a U the couplings and magnons may still be too strong. Classical spins order too low, which can hide that in the temperature.", "An element's sites are numbered as they come in the structure.", "The values leave out spin–orbit coupling.", "The remaining notes are on the crystal's structure and ground state.", "In our tests on five chlorides and bromides, the gap in r²SCAN with a U was up to 1.5 eV too narrow. We have tested no fluoride, whose gap may be several eV too narrow.", "r²SCAN+U can choose the wrong magnetic order, or give one to a crystal that really has none.", "With a U, an order of the d orbitals can distort a crystal far more than it really does."], "caution": "The crystal's structure or ground state is in some doubt; see the notes after the results.", "values": {"curie_temperature_K": null, "mean_field_temperature_K": 20, "curie_weiss_temperature_K": -29, "model_keeps_the_order": true, "magnon_bandwidth_meV": 4.8, "mean_spins_with_what_they_induce_μB": {"Co": 3.0, "Cr2": 3.0, "Cr1": 3.0}, "chief_couplings": [{"pair": "Co–Cr1", "distance_Å": 3.64, "neighbours": 1, "spins": "opposed", "J_meV": -2.41}, {"pair": "Co–Cr1", "distance_Å": 3.68, "neighbours": 1, "spins": "opposed", "J_meV": -1.95}, {"pair": "Co–Cr1", "distance_Å": 6.33, "neighbours": 1, "spins": "opposed", "J_meV": 0.13}, {"pair": "Co–Cr2", "distance_Å": 3.65, "neighbours": 1, "spins": "opposed", "J_meV": -0.86}, {"pair": "Co–Cr2", "distance_Å": 3.69, "neighbours": 1, "spins": "opposed", "J_meV": -0.7}, {"pair": "Co–Cr2", "distance_Å": 6.3, "neighbours": 1, "spins": "opposed", "J_meV": -0.05}, {"pair": "Co–Cr2", "distance_Å": 6.33, "neighbours": 1, "spins": "opposed", "J_meV": 0.08}, {"pair": "Cr2–Cr1", "distance_Å": 3.66, "neighbours": 1, "spins": "parallel", "J_meV": -0.91}, {"pair": "Cr2–Cr1", "distance_Å": 3.66, "neighbours": 1, "spins": "parallel", "J_meV": -0.87}, {"pair": "Cr2–Cr1", "distance_Å": 6.35, "neighbours": 2, "spins": "parallel", "J_meV": -0.04}, {"pair": "Cr2–Cr1", "distance_Å": 6.35, "neighbours": 2, "spins": "parallel", "J_meV": 0.03}, {"pair": "Co–Co", "distance_Å": 3.66, "neighbours": 1, "spins": "parallel", "J_meV": -1.18}, {"pair": "Co–Co", "distance_Å": 3.66, "neighbours": 1, "spins": "parallel", "J_meV": -0.71}]}, "structure": {"cell": {"a": 12.681, "b": 7.318, "c": 7.312, "beta": 125.04}, "sites": [["Tl", "2a", 0, 0, 0], ["Tl", "2a", 0.1884, 0, 0.6877], ["Co", "4b", 0.343, 0.2496, 0.4388], ["Cr", "2a", 0.5928, 0, 0.4441], ["Cr", "2a", 0.5934, 0, 0.9446], ["F", "2a", 0.2613, 0, 0.3819], ["F", "2a", 0.534, 0, 0.1355], ["F", "2a", 0.6522, 0, 0.7532], ["F", "2a", 0.9243, 0, 0.537], ["F", "4b", 0.2119, 0.3103, 0.1133], ["F", "4b", 0.2175, 0.3155, 0.5204], ["F", "4b", 0.4685, 0.1842, 0.7714], ["F", "4b", 0.474, 0.19, 0.3751]], "relaxed_in": "r²SCAN+U (U = 2.3 eV on Co and 1 eV on Cr)", "starting_structure": "a calculated one from the Alexandria database"}, "ground_state": {"method": "r²SCAN+U", "program": "dft", "energy_above_hull_meV_per_atom": 6, "magnetic_order": "ferrimagnetic", "kind_of_order_is_decided_in_this_method": false}, "notes_on_the_results": {"notes": ["They are fitted to E = −Σ J e·e over pairs of unit vectors, so a positive J favours parallel spins. There are 16 couplings, out to 6.4 Å, which take in those of longer bonds. Of the couplings, 3 are too small to tell from none, and taken as none. The fit has no separate term for 3 bonds within that reach, the shortest at 6.36 Å, so their couplings are either missing or taken in by others. The fit misses the energies by 0.02 meV per spin, where those energies span 5.8 meV per spin.", "All of one atom's couplings add up to: Co +3.88, Cr2 +1.29, Cr1 +6.66 meV. In such a sum each counts as positive where it favours this order. In the model, parallel spins lie 5.8 meV per spin above this order, with the structure held.", "In the model this order is stable against every small turn, so no spiral, canting or other order lies lower.", "In a classical Monte Carlo (UppASD) it orders at 4.6 K, against 20 K in mean field. In one direction the order has next to no stiffness, so the Monte Carlo's figure depends much on the shape of the sample that was simulated, and isn't given as a value.", "The magnons are from linear spin-wave theory without anisotropy, and long waves travel at 1.0 km/s in the fastest direction and 0.13 in the slowest.", "The remaining notes are on the crystal's structure and ground state.", "The crystal's structure is within 0.1 Å of space group Ima2.", "The crystal's relaxation began in space group Imma with 18 atoms in the primitive cell, and didn't keep that symmetry.", "The magnetic order is undecided, since the lowest states are too close to rank with confidence.", "The gap depends on the order: in r²SCAN+U and on the same k-points, another state, with a net moment of 3.0 μB per formula unit, has a gap that is 0.41 eV wider."]}, "run_times": {"this_property": ["r²SCAN+U single point, 22 runs (spin-polarised): from 16 s (36 atoms, 24 k-points) to 2.5 min (72 atoms, 12 k-points) on 16 vCPUs, summing to 25 min.", "UppASD, classical Heisenberg Monte Carlo temperature scan with the model's ground state and spin waves (8 spins and 44 couplings per cell, supercells of some thousands of spins): 36 s on 16 vCPUs (AMD EPYC).", "Together these used 6.8 vCPU-hours."]}}